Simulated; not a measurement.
{"formula": "C5H6ClN3O", "space_group": "Pnma", "property": "band gap", "method": {"name": "HSE06, without phonons or spin–orbit coupling, but for the values that name the coupling", "program": "dft", "known_error": "In our tests on crystals of molecules or rare-gas atoms, HSE06's gap was 2 to 4.6 eV narrower than our G₀W₀'s and 3.8 narrower than one measured band gap, though 0.3 above one edge of absorption."}, "notes": ["Coordinates of k are in the reciprocal axes of the conventional cell."], "structure": {"cell": {"a": 7.514, "b": 6.434, "c": 13.621}, "sites": [["C", "4c", 0.0992, 0.25, 0.2411], ["C", "4c", 0.1075, 0.25, 0.0682], ["C", "4c", 0.1119, 0.25, 0.9056], ["C", "4c", 0.1524, 0.25, 0.5168], ["C", "4c", 0.3498, 0.25, 0.5166], ["H", "4c", 0.099, 0.25, 0.5909], ["H", "4c", 0.1998, 0.25, 0.2984], ["H", "8d", -0.0165, 0.6112, 0.7549], ["H", "8d", 0.1042, 0.1138, 0.477], ["O", "4c", 0.1995, 0.25, 0.1503], ["N", "4c", 0.2074, 0.25, 0.9864], ["N", "4c", 0.4304, 0.25, 0.4291], ["N", "4c", 0.4358, 0.25, 0.6029], ["Cl", "4c", 0.23, 0.25, 0.7967]], "relaxed_in": "r²SCAN+rVV10", "starting_structure": "a measured one from the Crystallography Open Database"}, "values": {"band_gap_eV": 5.22, "gap_type": "indirect, but nearly direct", "valence_top_at": "zone-boundary point k = (0, 0.5, 0)", "conduction_bottom_at": "Γ", "least_direct_gap_eV": 5.24, "least_direct_gap_at": "Γ", "band_gap_with_spin_orbit_eV": 5.22}, "ground_state": {"method": "r²SCAN+rVV10", "program": "dft", "energy_above_hull_meV_per_atom": 288, "band_gap_eV": 4.03, "magnetic_order": "none"}, "notes_on_the_results": {"notes": ["Spin–orbit coupling doesn't change the gap in r²SCAN on this structure, and so is taken not to change HSE06's."]}, "run_times": {"this_property": ["HSE06 single point with band energies (64 atoms, 8 k-points, bands at 4 k-points): 24 s on 16 vCPUs (AMD EPYC).", "r²SCAN single point, 2 runs (64 atoms): 9 s (18 k-points) and 39 s (64 k-points) on 16 vCPUs.", "r²SCAN single point with band energies, 2 runs (64 atoms, 18 k-points): 11 s (bands at 15 k-points) and 15 s (bands at 36 k-points) on 16 vCPUs (AMD EPYC).", "r²SCAN+SOC single point with band energies (64 atoms, 18 k-points, with a search for the band edges over many further k-points): 23 s on 16 vCPUs (AMD EPYC).", "Together these used 32 vCPU-minutes.", "Of these, the runs added for a study of the band edges with spin–orbit coupling (methods run: r²SCAN, r²SCAN+SOC) used 26 vCPU-minutes.", "A calculation may also rest on runs that weren't added for it."]}}